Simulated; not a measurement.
{"formula": "SrMgZn2O4", "space_group": "I-42m", "property": "elastic stiffness", "method": {"name": "r²SCAN, from the stresses under strains of about 1% with the atoms relaxed, at 0 K", "program": "dft", "known_error": "In our tests of r²SCAN on semiconductors and insulators without moments, the bulk modulus was typically 6% from the measured one (167 crystals), and the shear modulus 4%, mostly too high (57)."}, "notes": ["The constants are the independent ones, in Voigt's notation, with x along a and y in the plane of a and b.", "The first three moduli are a polycrystal's, as Hill's means of Reuss's and Voigt's bounds, and they give the sound speeds and the Debye temperature. The hydrostatic bulk modulus is a single crystal's, in the limit of zero pressure. The minimum conductivity is Cahill's estimate of what vibrations alone would carry in the same solid fully disordered, at high temperature, and isn't the crystal's.", "An elastically stable crystal can still have unstable vibrations.", "The remaining notes are on the crystal's structure and ground state.", "The gap of an oxide of Zn, Cd, In or tetravalent Sn in r²SCAN is often half the real one."], "caution": "Some of these results are doubtful; see the notes after them.", "structure": {"cell": {"a": 5.308, "c": 7.206}, "sites": [["Sr", "2a", 0, 0, 0], ["Mg", "2b", 0, 0, 0.5], ["Zn", "4d", 0, 0.5, 0.25], ["O", "8i", 0.212, 0.212, 0.3421]], "relaxed_in": "r²SCAN", "starting_structure": "a calculated one from the Alexandria database"}, "values": {"bulk_modulus_GPa": 103, "shear_modulus_GPa": 39.1, "young_modulus_GPa": 104, "poisson_ratio": 0.33, "elastically_stable": true, "elastic_constants_GPa": {"C11": 247, "C12": 101, "C13": 91.3, "C33": 81.3, "C44": 46.4, "C66": 34.8}, "density_g_per_cm3": 5.02, "hydrostatic_bulk_modulus_GPa": 79.9, "bulk_modulus_bounds_GPa": [79.9, 127], "shear_modulus_bounds_GPa": [33.1, 45.0], "universal_anisotropy_index": 2.4, "bulk_over_shear_modulus": 2.65, "young_moduli_along_x_y_z_GPa": [145, 145, 33.4], "linear_compressibilities_along_x_y_z_per_TPa": [-0.86, -0.86, 14.2], "longitudinal_sound_speed_km_per_s": 5.57, "transverse_sound_speed_km_per_s": 2.79, "mean_sound_speed_km_per_s": 3.13, "debye_temperature_K": 400, "minimum_lattice_thermal_conductivity_W_per_m_K": 1.1}, "ground_state": {"method": "r²SCAN", "program": "dft", "energy_above_hull_meV_per_atom": 118, "magnetic_order": "none"}, "notes_on_the_results": {"notes": ["The crystal is so anisotropic that its polycrystal's moduli are only a rough guide."]}, "run_times": {"this_property": ["r²SCAN relaxation in a fixed cell for the elastic constants, 2 runs (8 atoms, 192 k-points, 4 steps): 6 to 18 s each on 16 vCPUs.", "r²SCAN relaxation in a fixed cell for the elastic constants, 3 runs (8 atoms, 192 k-points): from 15 s (1 step) to 49 s (5 steps) on 4 vCPUs (Intel Xeon), summing to 82 s.", "Together these used 12 vCPU-minutes."]}}